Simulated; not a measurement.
{"formula": "Rb3PdF5", "space_group": "P4/mbm", "property": "orbital make-up of the electronic states", "method": {"name": "r²SCAN, with Löwdin's projections of the states", "program": "our DFT code", "known_error": "In our tests on 61 crystals, our DFT code and VASP agreed within 0.05 eV on a centre and 1 point on a share nine times in ten, but another choice of orbitals often changes a share by 10 to 60% of itself, and typically moves a centre by 0.1 eV, or by 0.3 for an early metal's d and 0.7 for a metal's p."}, "notes": ["Our DFT code projects the states on free atoms' orbitals, made orthogonal by Löwdin's method, and our own script averages over energy, so counts and shares are approximate.", "A shell's centre is the mean energy of the middle 80% of its filled states, over all its element's atoms, and its marks are the means around their 10% and 90% points. Its count includes its share of the bonds, so a formally empty shell has one too.", "What a shell has below the lowest energy that is counted, as in the 2s bands of N, O and F, is left out, so its count can be short.", "Energies are from the valence-band top, and states are counted down to −12 eV, or −17 for Rb 4p. A shell may have gaps between its marks, so its centre is a mean and needn't be a level. Weight in a distant band can pull a mark far out, and the centre too.", "The shares of the highest filled and the lowest empty state are means over any states that are degenerate with them. Those within 0.3 eV can differ, since a flatter band nearby can outweigh that state.", "The rest of the states lies in shells that aren't named, such as most elements' outer s, or in no orbital, as between the atoms. Most metals' empty p shells aren't projected on, so their neighbours' counts and shares take in part of that weight.", "These states are calculated without spin–orbit coupling, which would split Rb 4p.", "The remaining notes are on the crystal's structure and ground state.", "In our tests on compounds of Rh, Ir, Pd, Pt or Au with oxygen or a halogen, the gap in r²SCAN was typically 30 to 50% narrower than HSE06's, which may itself be too wide."], "structure": {"cell": {"a": 7.404, "c": 6.423}, "sites": [["Rb", "2a", 0, 0, 0], ["Rb", "4h", 0.1724, 0.6724, 0.5], ["Pd", "2d", 0, 0.5, 0], ["F", "2b", 0, 0, 0.5], ["F", "8k", 0.3652, 0.8652, 0.2119]], "relaxed_in": "r²SCAN", "starting_structure": "a calculated one from the Materials Project"}, "values": {"filled_shells": {"Rb 4p": {"electrons_per_atom": 6.0, "centre_eV": -8.6, "lower_mark_eV": -9.2, "upper_mark_eV": -8.0}, "Pd 4d": {"electrons_per_atom": 8.4, "centre_eV": -1.11, "lower_mark_eV": -4.8, "upper_mark_eV": 0.0}, "F 2p": {"electrons_per_atom": 5.7, "centre_eV": -2.77, "lower_mark_eV": -4.7, "upper_mark_eV": -0.5}}, "shares_within_0.3_eV_of_the_valence_band_top_percent": {"Pd 4d": 72, "F 2p": 24, "the rest": 4}, "shares_within_0.3_eV_of_the_conduction_band_bottom_percent": {"Pd 4d": 60, "F 2p": 34, "the rest": 5}, "shares_of_the_highest_filled_state_percent": {"Pd 4d": 67, "F 2p": 29, "the rest": 4}, "shares_of_the_lowest_empty_state_percent": {"Pd 4d": 60, "F 2p": 34, "the rest": 6}}, "ground_state": {"method": "r²SCAN", "program": "our DFT code", "energy_above_hull_meV_per_atom": 8, "magnetic_order": "none"}, "notes_on_the_results": {"notes": ["The highest energy at which Rb 4p holds most of the states is −7.88 eV, and the next band begins 2.55 eV above that."]}, "run_times": {"this_property": ["Our DFT code, r²SCAN single point with density of states (18 atoms, 4×4×4 k-mesh, 576-point k-mesh for the density of states): 20 s on 16 vCPUs (AMD EPYC)."]}}